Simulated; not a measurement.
{"formula": "Y5Co2Ga", "space_group": "I4/mcm", "property": "relaxed structure and formation energy", "method": {"name": "r²SCAN", "program": "dft", "known_error": "On magnetic metals in our tests, it missed measured formation enthalpies by 0.08 eV per atom and volumes by 2% on average. Its competing phases and elements may have used any of our builds. Put on one zero, their energies agreed within 0.13 meV per atom in nine of ten, but about one magnetic run in fifty ended in another state."}, "notes": ["A learned potential took the relaxation's first steps, and DFT finished it. No distortion of lower symmetry was looked for, except any that an order of spins or orbitals brings, so the crystal may be unstable against one.", "The hull is built from a list of measured and predicted phases of these elements, in the same method. Most of those were relaxed by a learned potential and then loosely by DFT, which in a few left the potential's cell as it was.", "In our tests the cohesive energies of 22 transition metals missed by 0.4 eV per atom on average, and a compound carries its elements' errors in proportion.", "The states at the Fermi level are averaged over about 0.1 eV.", "A label such as Y1 counts that element's sites, in the structure's order.", "The formation energy is relative to hcp Y (ferromagnetic in r²SCAN, unlike the real metal; the moments lower that metal by about 40 meV per Y atom), ferromagnetic fcc Co (lower in r²SCAN than its usual form) and α-Ga.", "Our list of phases has no other structure of this formula, so none was compared.", "r²SCAN puts the magnetic metals Cr, Fe and Co too low in energy beside many of their compounds, so one that has been made can seem unstable, most of all where that element is among its competing phases. In our tests, the formation energies of CoSb, Co₂P, Zr₂Co, HfCo₂, FeGe, FeSi and Cr₃Si lay about 0.1 to 0.2 eV per atom above measured ones, but those of Pt's alloys with Cr or Fe (CrPt₃, FePt, FePt₃ and Fe₃Pt) lay about as far below.", "r²SCAN can give a metal moments that are too large, or that the real one lacks, and can choose the wrong order."], "values": {"formation_energy_eV_per_atom": -0.231, "energy_above_hull_meV_per_atom": 35, "cohesive_energy_eV_per_atom": 4.34, "band_gap_eV": 0.0, "states_at_fermi_level_per_eV_per_atom": 0.58, "unenhanced_sommerfeld_coefficient_mJ_per_K2_per_mol_of_atoms": 1.36, "density_g_per_cm3": 5.43, "volume_Å3_per_atom": 24.15, "magnetic_order": "antiferromagnetic", "kind_of_order_is_decided_in_this_method": true, "net_moment_μB_per_formula_unit": 0.0, "dimensions_of_bonding": 3, "is_polar": false, "nearest_neighbours_Å": {"Co–Co": 2.24, "Y–Co": 2.89, "Y–Ga": 3.16}, "neighbours": {"Y1": "4 Co at 3.02 Å, 8 Y at 3.37 Å and 2 Ga at 3.52 Å", "Y2": "3 Co (2 at 2.89 and 1 at 3.03 Å), 2 Ga at 3.16 Å and 4 Y (2 at 3.37, 1 at 3.52 and 1 at 3.61 Å)", "Co": "1 Co at 2.24 Å and 8 Y (4 at 2.89, 2 at 3.02 and 2 at 3.03 Å)", "Ga": "10 Y (8 at 3.16 and 2 at 3.52 Å)"}, "lowest_mixture_of_other_formulas": [{"formula": "Y8CoGa3", "space_group": "P6_3mc", "share_of_atoms": 0.5, "formation_energy_eV_per_atom": -0.436, "structure_is_by_analogy": true}, {"formula": "YCo", "space_group": "R-3m", "share_of_atoms": 0.417, "formation_energy_eV_per_atom": -0.116, "structure_is_from": "the Materials Project"}, {"formula": "Y", "share_of_atoms": 0.083}], "energy_above_that_mixture_meV_per_atom": 35}, "structure": {"cell": {"a": 7.406, "c": 14.093}, "sites": [["Y", "4c", 0, 0, 0], ["Y", "16l", 0.1723, 0.6723, 0.1392], ["Co", "8h", 0.3932, 0.8932, 0], ["Ga", "4a", 0, 0, 0.25]], "relaxed_in": "r²SCAN", "before_relaxation": {"source": "a calculated one from the Alexandria database", "space_group": "I4/mcm", "cell": {"a": 7.283, "c": 14.454}, "sites": [["Y", "4c", 0, 0, 0], ["Y", "16l", 0.1764, 0.6764, 0.1376], ["Co", "8h", 0.3891, 0.8891, 0], ["Ga", "4a", 0, 0, 0.25]]}}, "notes_on_the_results": {"notes": ["The relaxed crystal is itself among the listed phases, one from Alexandria."]}, "run_times": {"relaxation_and_ground_state": ["The learned potential PET-OMat, first guess at the structure, which DFT may not use (16 atoms): 9 s on 4 vCPUs (AMD EPYC).", "r²SCAN single point, 2 runs (16 atoms): 12 s (147 k-points, light settings) and 16 s (32 k-points, spin-polarised) on 4 vCPUs (AMD EPYC).", "r²SCAN single point, 12 runs (spin-polarised): from 10 s to 71 s (both of those: 16 atoms, 147 k-points, light settings) on 16 vCPUs, summing to 6.6 min.", "r²SCAN relaxation, 2 runs (spin-polarised): 99 s (16 atoms, 5×5×5 k-mesh, 9 steps) and 3.8 min (32 atoms, 60 k-points, 6 steps) on 16 vCPUs (Intel Xeon).", "r²SCAN single point (32 atoms, 64 k-points, spin-polarised, light settings): 6.9 min on 16 vCPUs (Intel Xeon).", "r²SCAN single point with band energies (32 atoms, 128 k-points, bands at 76 k-points, spin-polarised): 2.1 min on 16 vCPUs (AMD EPYC).", "Together these used 5.7 vCPU-hours."]}}